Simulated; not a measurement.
{"formula": "CoMn2O6", "space_group": "P-31m", "property": "magnetic ordering temperature, exchange couplings and magnons", "method": {"name": "r²SCAN+U+rVV10 (U = 2.3 eV on Co and 1.7 eV on Mn) fit to collinear orders' energies, with a classical Monte Carlo", "program": "The DFT code and UppASD 6.0.2", "known_error": "On oxides and fluorides with a U it was mostly too low, and came within a quarter of the measured ordering temperature for 7 of 9 in our first test but only 1 of 11 in a second, where it gave 0.1 to 2 times the measured one, and it was far too high for a ferromagnetic iodide."}, "notes": ["The Curie–Weiss temperature is much rougher than an ordering temperature, and can have the wrong sign where couplings compete.", "With a U the couplings and magnons may still be too strong. Classical spins order too low, which can hide that in the temperature.", "The remaining notes are on the crystal's structure and ground state.", "In our tests on oxides, the gap in r²SCAN with a U missed measured ones by 0.5 eV on average, and was about as often too wide as too narrow.", "r²SCAN+U+rVV10 can choose the wrong magnetic order, or give one to a crystal that really has none."], "caution": "Some of these results are doubtful; see the notes after them.", "values": {"curie_temperature_K": null}, "structure": {"cell": {"a": 4.924, "c": 4.412}, "sites": [["Co", "1a", 0, 0, 0], ["Mn", "2c", "1/3", "2/3", 0], ["O", "6k", 0.3308, 0, 0.2141]], "relaxed_in": "r²SCAN+U+rVV10 (U = 2.3 eV on Co and 1.7 eV on Mn)", "starting_structure": "a calculated one from the Alexandria database"}, "ground_state": {"method": "r²SCAN+U+rVV10", "program": "dft", "energy_above_hull_meV_per_atom": 124, "magnetic_order": "ferromagnetic"}, "notes_on_the_results": {"notes": ["The fit is too poor for any of the figures below to be given as a value. Such a misfit comes from couplings of more than two spins, from orbitals that are filled differently in different orders, or from longer couplings than could be fitted.", "The couplings are from the energies of collinear orders, with the relaxed crystal held. 22 runs were made, in cells of up to 18 atoms, of which 3 are left out, for moments that changed their sizes or directions. The k-meshes have 45 to 125 points.", "They are fitted to E = −Σ J e·e over pairs of unit vectors, so a positive J favours parallel spins. There are 7 couplings, out to 5.2 Å, which take in those of longer bonds. Of the couplings, 4 are too small to tell from none, and taken as none. The fit has no separate term for one bond within that reach, at 5.25 Å, so its coupling is either missing or taken in by others. The fit misses the energies by 1.5 meV per spin, where those energies span 16 meV per spin. The spins are Co 1.0 and Mn 3.0 μB, by the orders' net moments.", "The chief couplings in meV, each with the first atom's number of such neighbours: Co–Mn +1.52 (6 at 2.84 Å); Mn–Mn +5.67 (3 at 2.84 Å), +0.92 (6 at 4.92 Å).", "All of one atom's couplings add up to: Co +9.15, Mn +27.1 meV.", "In the model this order is stable against every small turn, so no spiral, canting or other order lies lower.", "In a classical Monte Carlo (UppASD) it orders at 47 K, against 94 K in mean field. In one direction its order has next to no stiffness, since its layers or chains are hardly coupled or since couplings cancel, and a lone layer or chain of such spins never quite orders. So the Monte Carlo's figure is only an estimate: the temperature at which the order spreads across the finite sample that was simulated, or across one of its layers. Whether and where the real crystal orders would depend on its anisotropy and on quantum fluctuations, which are left out. The Curie–Weiss temperature is +94 K for these classical spins.", "Magnons, by UppASD's linear spin-wave theory without anisotropy: their band is 26 meV wide, and some spins twist almost freely, at least in one direction, so no stiffness is given for the long waves.", "With the same couplings, quantum spins that all had one S would have mean-field and Curie–Weiss temperatures (S + 1)/S times as large as these classical ones. But the model's moments differ in size, and if the real spins do too, no such factor holds."]}, "run_times": {"this_property": ["r²SCAN+U+rVV10 single point, 22 runs (spin-polarised): from 10 s (9 atoms, 5×5×5 k-mesh) to 45 s (18 atoms, 45 k-points) on 4 vCPUs (Intel Xeon), summing to 8.5 min.", "UppASD, classical Heisenberg Monte Carlo temperature scan with the model's ground state and spin waves (3 spins and 15 couplings per cell, supercells of some thousands of spins): 44 s on 16 vCPUs (AMD EPYC).", "Together these used 46 vCPU-minutes."]}}